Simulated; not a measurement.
{"formula": "Ca2InMoO6", "space_group": "P2_1/c", "property": "electronic permittivity and Born charges", "method": {"name": "HSE06 perturbation theory, with the ions held, on the structure from r²SCAN+U (U = 2.7 eV on Mo), in its magnetic order", "program": "dft", "known_error": "In our tests of HSE06 on 15 magnetic insulators, beside four in which it gave no value or didn't finish, the electronic permittivity was typically 6% from the measured one, and no crystal's mean error was much over 10%, except in two compounds of Eu, whose values were 20 and 51% too high, but no tested crystal had a moment on a 4d or 5d metal."}, "notes": ["The indices and the reflectance, at normal incidence, hold well below the gap and above the vibrations, and the polarisability is by Clausius and Mossotti's relation. A single permittivity is a mean over directions, and the single index and the reflectance follow from the mean electronic permittivity. The principal indices are listed lowest first, and the birefringence is their spread.", "Tensors have x along a and y in the plane of a and b, and a Born tensor is that of the atom at its site's listed position, with a row for each direction of the field. An element's sites are numbered in the structure's order.", "The structure's stability wasn't tested in HSE06.", "The remaining notes are on the crystal's structure and ground state.", "The gap in r²SCAN+U may be too narrow, but a U on Mo or W can also open a gap in a crystal that is really a metal.", "r²SCAN+U can choose the wrong magnetic order, or give one to a crystal that really has none.", "A U can give moments to a compound with one d electron that really has none, as it does the metal SrVO₃, and VO₂, whose ions really pair."], "caution": "Some of these results are doubtful; see the notes after them.", "structure": {"cell": {"a": 5.47, "b": 5.721, "c": 9.57, "beta": 124.32}, "sites": [["Ca", "4e", 0.2618, 0.057, 0.7499], ["In", "2a", 0, 0, 0], ["Mo", "2d", 0.5, 0, 0.5], ["O", "4e", 0.153, 0.0456, 0.2594], ["O", "4e", 0.2643, 0.6828, 0.0483], ["O", "4e", 0.3746, 0.2083, 0.0614]], "relaxed_in": "r²SCAN+U (U = 2.7 eV on Mo)", "starting_structure": "a calculated one from the Alexandria database"}, "values": {"electronic_permittivity": 4.47, "refractive_index": 2.11, "principal_refractive_indices": [2.09, 2.12, 2.134], "birefringence": 0.044, "reflectance_below_the_gap": 0.128, "electronic_polarisability_Å3_per_formula_unit": 15.8, "electronic_permittivity_tensor": [[4.48, 0, -0.04], [0, 4.55, 0], [-0.04, 0, 4.39]], "born_charges_e": [{"site": "Ca", "mean": 2.42, "tensor": [[2.5, -0.18, -0.12], [-0.12, 2.43, 0.04], [0.04, 0.17, 2.33]]}, {"site": "In", "mean": 4.07, "tensor": [[4.04, -0.51, 0.53], [0.27, 4.18, 0.04], [-0.49, 0.28, 3.98]]}, {"site": "Mo", "mean": 6.46, "tensor": [[6.82, 0.15, -0.68], [0.68, 6.59, -0.13], [0.25, -0.36, 5.97]]}, {"site": "O1", "mean": -2.49, "tensor": [[-2.01, -0.08, -0.47], [-0.23, -1.69, 0.27], [-0.55, 0.29, -3.77]]}, {"site": "O2", "mean": -2.68, "tensor": [[-3.47, 1.25, 0.33], [1.33, -2.81, -0.23], [0.3, -0.14, -1.78]]}, {"site": "O3", "mean": -2.51, "tensor": [[-2.46, -0.96, 0.34], [-0.97, -3.32, 0.53], [0.32, 0.37, -1.75]]}]}, "ground_state": {"method": "r²SCAN+U", "program": "dft", "energy_above_hull_meV_per_atom": 20, "magnetic_order": "antiferromagnetic"}, "notes_on_the_results": {"notes": ["Those differ slightly, which adds to the error of any difference between the runs, and can by itself fail a check.", "The field's k-mesh was a little too coarse. So HSE06's response is corrected by half of the change that PBEsol+U shows from that mesh to a converged one, since HSE06's electronic permittivity changed by about that share in our tests. Uncorrected, the mean electronic permittivity is 4.45.", "Where the gap without exact exchange is narrow or closed, as it is here, HSE06's electronic permittivity can be far off."]}, "run_times": {"this_property": ["HSE06 single point (40 atoms, 12 k-points, spin-polarised): 9.7 min on 16 vCPUs (Intel Xeon).", "HSE06 DFPT permittivity and Born charges with their ground state (40 atoms, 12 k-points, spin-polarised): 46 min on 32 vCPUs (Intel Xeon).", "PBEsol+U single point, 3 runs (40 atoms, spin-polarised): from 12 s (24 k-points) to 21 s (80 k-points) on 16 vCPUs, summing to 53 s.", "PBEsol+U search for the lowest filling of the orbitals (40 atoms, 9 k-points, spin-polarised, light settings): 4.8 min on 4 vCPUs (Intel Xeon).", "PBEsol+U single point with band energies, 4 runs (40 atoms, 80 k-points, spin-polarised): from 44 s (bands at 10 k-points) to 1.7 min (bands at 61 k-points) on 16 vCPUs (Intel Xeon), summing to 4.7 min.", "PBEsol+U DFPT permittivity and Born charges with their ground state (40 atoms, 12 k-points, spin-polarised): 5.2 min on 16 vCPUs (Intel Xeon).", "PBEsol+U DFPT permittivity and Born charges with their ground state (40 atoms, 54 k-points, further k-points of its own for the field's response, spin-polarised): 4.3 min on 16 vCPUs (Intel Xeon).", "Together these used 31 vCPU-hours."]}}